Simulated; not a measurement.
{"formula": "BaSr4O5", "space_group": "C2/m", "property": "core-level shift in X-ray photoemission", "of": {"line": "O 1s", "reference": "IrO₂, in space group 136"}, "method": {"name": "r²SCAN without spin–orbit coupling, with a core electron taken out of one atom in a supercell of 50 atoms, and the valence electrons relaxed (ΔSCF). Our own script subtracts the reference crystal's result", "program": "VASP 6.6.1, with our DFT code and pydefect 0.10.1 for a charged supercell's images", "known_error": "In our tests on 16 lines of oxides with a gap, 11 shifts were 0.4 to 1.5 eV above the measured ones, by 1.1 on average, and the others, which were Ti's and those of the narrow-gap Bi₂O₂Se, were up to 0.8 below them."}, "notes": ["The hole leaves the supercell charged. The screening part includes a correction of +0.59 eV for its periodic images, with the electrons' permittivity of 3.6 that our DFT code gives in r²SCAN.", "Counted from the valence band's top, as the known error's measurements of such crystals are too, a shift tells as much of that top as of the atom's charge. Counted from the Fermi level, as most spectra are, the line would lie higher by up to that top's real distance from the conduction band. The top is r²SCAN's, whose error differs between kinds of state, so a small shift between two crystals with unlike tops may be the functional's.", "The sites of O are numbered as the structure lists them, and a value without a site is the mean over its atoms.", "A positive shift is a higher binding energy than the reference's. The initial-state part is from the level's depth in the ground state, and the screening part is positive where the hole is screened less well than in the reference. Satellites, vibrations and surfaces are left out.", "The level's depth is from the crystal's own cell, and the screening part from two runs of the supercell with the same settings, with the hole and without. There the hole's atom is a species of its own, and the others may have softer PAW files.", "The reference was calculated at its measured structure.", "The remaining notes are on the crystal's structure and ground state.", "The gap in r²SCAN is typically 20 to 30% too narrow, by our tests."], "values": {"binding_energy_from_the_valence_band_top_eV": 527.13, "binding_energy_shift_eV": -2.87, "initial_state_part_eV": -4.3, "screening_part_eV": 1.44, "binding_energy_from_the_valence_band_top_by_site_eV": {"O1": 527.23, "O2": 527.14, "O3": 527.07}, "binding_energy_shift_by_site_eV": {"O1": -2.77, "O2": -2.86, "O3": -2.93}, "initial_state_part_by_site_eV": {"O1": -4.25, "O2": -4.3, "O3": -4.34}, "screening_part_by_site_eV": {"O1": 1.48, "O2": 1.44, "O3": 1.41}, "counted_from": "the valence band's top", "reference_counted_from": "the Fermi level"}, "structure": {"cell": {"a": 12.295, "b": 3.698, "c": 9.095, "beta": 119.55}, "sites": [["Ba", "2a", 0, 0, 0], ["Sr", "4i", 0.1982, 0, 0.7963], ["Sr", "4i", 0.399, 0, 0.5952], ["O", "2c", 0, 0, 0.5], ["O", "4i", 0.2038, 0, 0.309], ["O", "4i", 0.3943, 0, 0.108]], "relaxed_in": "r²SCAN", "starting_structure": "a calculated one from the Alexandria database"}, "ground_state": {"method": "r²SCAN", "program": "our DFT code", "energy_above_hull_meV_per_atom": 17, "magnetic_order": "none"}, "run_times": {"this_property": ["Our DFT code, r²SCAN DFPT permittivity and Born charges with their ground state (10 atoms, 54 k-points, further k-points of its own for the field's response): 12 s on 16 vCPUs (Intel Xeon).", "pydefect, image-charge correction: 2 s on 4 vCPUs (AMD EPYC).", "Its runs, timed or not, include those on its reference."]}}